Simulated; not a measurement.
{"formula": "Sr2Rh3Ga", "space_group": "R-3m", "property": "orbital make-up of the electronic states", "method": {"name": "r²SCAN, with Löwdin's projections of the states", "program": "our DFT code", "known_error": "In our tests on 61 crystals, our DFT code and VASP agreed within 0.05 eV on a centre and 1 point on a share nine times in ten, but another choice of orbitals often changes a share by 10 to 60% of itself, and typically moves a centre by 0.1 eV, or by 0.3 for an early metal's d and 0.7 for a metal's p."}, "notes": ["Our DFT code projects the states on free atoms' orbitals, made orthogonal by Löwdin's method, and our own script averages over energy, so counts and shares are approximate.", "A shell's centre is the mean energy of the middle 80% of its filled states, over all its element's atoms, and its marks are the means around their 10% and 90% points. Its count includes its share of the bonds, so a formally empty shell has one too.", "Energies are from the Fermi level, and states are counted down to −12 eV, or −17 for Ga 4s and Ga 4p. A shell may have gaps between its marks, so its centre is a mean and needn't be a level. Weight in a distant band can pull a mark far out, and the centre too.", "Densities of states are of both spins, and are converged to about 5%, except beside narrow peaks and in dips. Those at the Fermi level are averaged over about 0.1 eV, so beside a steep edge they take in its tail.", "The rest of the states lies in shells that aren't named, such as most elements' outer s, or in no orbital, as between the atoms. Most metals' empty p shells aren't projected on, so their neighbours' counts and shares take in part of that weight.", "The empty d shell of Sr is projected on for the shares, and not for the counts.", "The d shell of Sr is wide enough to take in part of the neighbours' states, so its weight at the Fermi level can be too high."], "values": {"filled_shells": {"Rh 4d": {"electrons_per_atom": 8.6, "centre_eV": -1.84, "lower_mark_eV": -3.3, "upper_mark_eV": -0.6}, "Ga 4s": {"electrons_per_atom": 1.3, "centre_eV": -6.76, "lower_mark_eV": -7.5, "upper_mark_eV": -3.2}, "Ga 4p": {"electrons_per_atom": 2.4, "centre_eV": -2.59, "lower_mark_eV": -4.0, "upper_mark_eV": -0.6}}, "states_at_the_fermi_level_per_eV_per_atom": 0.4, "mean_states_per_eV_per_atom_in_ranges_from_the_fermi_level": {"−1.5 to 0 eV": 1.28, "−0.3 to 0 eV": 0.49, "0 to 0.3 eV": 0.43, "0 to 1.5 eV": 0.41}, "shares_at_the_fermi_level_percent": {"Rh 4d": 63, "Ga 4p": 14, "Sr 4d": 12, "Ga 4s": 1, "the rest": 10}, "states_at_the_fermi_level_per_eV_per_atom_of_its_element": {"Sr 4d": 0.14, "Rh 4d": 0.51, "Ga 4s": 0.028, "Ga 4p": 0.34}}, "structure": {"cell": {"a": 5.669, "c": 12.367}, "sites": [["Sr", "6c", 0, 0, 0.373], ["Rh", "9d", 0.5, 0, 0.5], ["Ga", "3a", 0, 0, 0]], "relaxed_in": "r²SCAN", "starting_structure": "a calculated one from the Alexandria database"}, "ground_state": {"method": "r²SCAN", "program": "our DFT code", "energy_above_hull_meV_per_atom": 3, "magnetic_order": "none"}, "notes_on_the_results": {"notes": ["Within 1.5 eV of the Fermi level the density of states, per eV and atom and averaged over about 0.1 eV, is highest (1.91) at the lower end of that range. Within 1.5 eV of the Fermi level it is lowest (0.35) at +0.80 eV."]}, "run_times": {"this_property": ["Our DFT code, r²SCAN single point with density of states, 2 runs (6 atoms, 8×8×8 k-mesh, 15×15×15 k-mesh for the density of states): 15 to 23 s each on 16 vCPUs (AMD EPYC).", "Of these, the runs added for the analysis of the shells (methods run: r²SCAN) used 6.1 vCPU-minutes.", "Of these, the runs added for the analysis of the Fermi level (methods run: r²SCAN) used 4.0 vCPU-minutes.", "A calculation may also rest on runs that weren't added for it."]}}